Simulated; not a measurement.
{"formula": "CsAgTeS3", "space_group": "P2_1/c", "property": "band gap", "method": {"name": "HSE06, without phonons or spin–orbit coupling, but for the values that name the coupling", "program": "dft", "known_error": "In our tests on 80 compounds of Cu or Ag, HSE06 missed the measured gap by 0.35 eV on average, and was usually too narrow."}, "notes": ["The change that spin–orbit coupling makes to the gap is from HSE06 made self-consistent with it."], "structure": {"cell": {"a": 7.827, "b": 10.795, "c": 8.571, "beta": 106.09}, "sites": [["Cs", "4e", 0.0099, 0.2329, 0.3824], ["Ag", "4e", 0.4248, 0.7464, 0.4787], ["Te", "4e", 0.42, 0.0074, 0.2289], ["S", "4e", 0.2433, 0.5532, 0.9012], ["S", "4e", 0.2431, 0.5461, 0.4661], ["S", "4e", 0.3772, 0.2269, 0.2223]], "relaxed_in": "r²SCAN+rVV10", "starting_structure": "a calculated one from the Materials Cloud three-dimensional crystals database, as copied in the data set Massive Atomic Diversity"}, "values": {"band_gap_eV": 2.79, "gap_type": "direct", "valence_top_at": "Γ", "conduction_bottom_at": "Γ", "least_direct_gap_eV": 2.79, "band_gap_with_spin_orbit_eV": 2.76, "least_direct_gap_with_spin_orbit_eV": 2.76}, "measured": ["Measured on CsAgTeS3 (β-KAgTeS3 type): band gap 2.4 eV."], "ground_state": {"method": "r²SCAN+rVV10", "program": "dft", "energy_above_hull_meV_per_atom": 0, "band_gap_eV": 2.08, "band_gap_with_spin_orbit_eV": 2.04, "magnetic_order": "none"}, "run_times": {"this_property": ["HSE06 single point with band energies (24 atoms, 20 k-points, bands at 9 k-points): 62 s on 32 vCPUs (AMD EPYC).", "HSE06 single point with band energies (24 atoms, 6 k-points, bands at 1 k-point): 30 s on 16 vCPUs (AMD EPYC).", "HSE06+SOC single point with band energies (24 atoms, 6 k-points, bands at 1 k-point): 2.1 min on 32 vCPUs (AMD EPYC).", "Together these used 1.8 vCPU-hours."]}}